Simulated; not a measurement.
{"formula": "CuRu3O12", "space_group": "R3c", "property": "relaxed structure and formation energy", "method": {"name": "r²SCAN", "program": "dft", "known_error": "On oxides and halides in our tests, it missed measured formation enthalpies by 0.07 eV per atom and volumes by 1% on average. Its competing phases and elements may have used any of our builds. Put on one zero, their energies agreed within 0.13 meV per atom in nine of ten, but about one magnetic run in fifty ended in another state."}, "notes": ["A learned potential took the relaxation's first steps, and DFT finished it. No distortion of lower symmetry was looked for, except any that an order of spins or orbitals brings, so the crystal may be unstable against one.", "The hull is built from a list of measured and predicted phases of these elements, in the same method. Most of those were relaxed by a learned potential and then loosely by DFT, which in a few left the potential's cell as it was.", "In our tests the cohesive energies of 22 transition metals missed by 0.4 eV per atom on average, and a compound carries its elements' errors in proportion.", "A label such as O1 counts that element's sites, in the structure's order.", "The formation energy is relative to fcc Cu, hcp Ru and O₂ molecules.", "Our list of phases has no other structure of this formula, so none was compared.", "r²SCAN binds monovalent Cu in oxides too weakly against divalent Cu and the metal, by about 0.1 eV for each Cu atom in our test against measurement. So it makes Cu₂O unstable against CuO and Cu, though the real one is stable.", "r²SCAN can choose the wrong magnetic order, or give one to a crystal that really has none."], "caution": "Some of these results are doubtful; see the notes after them.", "structure": {"cell": {"a": 8.558, "c": 27.471}, "sites": [["Cu", "6a", 0, 0, 0], ["Ru", "18b", 0.0222, 0.4043, 0.254], ["O", "18b", 0.1158, 0.2298, 0.5386], ["O", "18b", 0.1399, 0.3739, 0.8983], ["O", "18b", 0.1954, 0.4246, 0.2883], ["O", "18b", 0.235, 0.4459, 0.6226]], "relaxed_in": "r²SCAN", "before_relaxation": {"source": "a calculated one from the Alexandria database", "space_group": "R3c", "cell": {"a": 8.671, "c": 27.824}, "sites": [["Cu", "6a", 0, 0, 0], ["Ru", "18b", 0.0166, 0.3727, 0.253], ["O", "18b", 0.0873, 0.2285, 0.5385], ["O", "18b", 0.1719, 0.3932, 0.8971], ["O", "18b", 0.1878, 0.3837, 0.2869], ["O", "18b", 0.2096, 0.4473, 0.6221]]}}, "values": {"formation_energy_eV_per_atom": -0.691, "energy_above_hull_meV_per_atom": 103, "cohesive_energy_eV_per_atom": 4.25, "band_gap_eV": 0.06, "gap_is_direct": true, "least_direct_gap_eV": 0.06, "density_g_per_cm3": 3.19, "volume_Å3_per_atom": 18.15, "magnetic_order": "ferrimagnetic", "kind_of_order_is_decided_in_this_method": false, "net_moment_μB_per_formula_unit": 1.0, "dimensions_of_bonding": 3, "is_polar": true, "nearest_neighbours_Å": {"Ru–O": 1.68, "Cu–O": 2.01}, "neighbours": {"Cu": "6 O (3 at 2.01 and 3 at 2.04 Å) [CuO₆ octahedron, angles 86 to 95°]", "Ru": "4 O at 1.68 to 1.73 Å [RuO₄ tetrahedron]", "O1": "1 Ru at 1.73 Å and 1 Cu at 2.01 Å (Ru–O–Cu 135°)", "O2": "1 Ru at 1.68 Å", "O3": "1 Ru at 1.69 Å", "O4": "1 Ru at 1.72 Å and 1 Cu at 2.04 Å (Ru–O–Cu 140°)"}, "shortest_distances_of_other_pairs_Å": {"Cu–Ru": 3.45}, "lowest_mixture_of_other_formulas": [{"formula": "CuRu2O6", "space_group": "P4_2/mnm", "share_of_atoms": 0.562, "formation_energy_eV_per_atom": -1.001, "structure_is_by_analogy": true}, {"formula": "O2", "space_group": "C2/m", "share_of_atoms": 0.219, "formation_energy_eV_per_atom": -0.028, "structure_is_from": "the Materials Project"}, {"formula": "Ru2O5", "space_group": "C2/c", "share_of_atoms": 0.219, "formation_energy_eV_per_atom": -1.031, "structure_is_from": "Alexandria"}], "energy_above_that_mixture_meV_per_atom": 103}, "notes_on_the_results": {"notes": ["Through its 6 O, Cu shares corners with 6 Ru. Through its 4 O, Ru shares corners with 2 Cu.", "The magnetic order is undecided, since the lowest states are too close to rank with confidence.", "The band gap is direct, at Γ. Both edges of the gap belong to the majority spin.", "In r²SCAN, a gap as narrow as this crystal's is often half the real one, or less."]}, "run_times": {"relaxation_and_ground_state": ["The learned potential PET-MAD, first guess at the structure, which DFT may not use (32 atoms): 12 s on 4 vCPUs (Intel Xeon).", "r²SCAN single point, 2 runs (32 atoms): 28 s (50 k-points, light settings) and 50 s (25 k-points, spin-polarised) on 4 vCPUs (AMD EPYC).", "r²SCAN single point, 37 runs (spin-polarised): from 18 s (32 atoms, 50 k-points, light settings) to 3.0 min (64 atoms, 100 k-points) on 16 vCPUs, summing to 33 min.", "r²SCAN relaxation (32 atoms, 108 k-points, spin-polarised, 8 steps): 1.9 min on 16 vCPUs (AMD EPYC).", "r²SCAN single point with band energies, 2 runs (32 atoms, 200 k-points, spin-polarised): 63 s (bands at 10 k-points) and 2.0 min (bands at 60 k-points) on 16 vCPUs (AMD EPYC).", "Together these used 10 vCPU-hours."]}}